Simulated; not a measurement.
{"formula": "LaPtAgSn2", "space_group": "P4/nmm", "property": "optical response and colour of a metal", "method": {"name": "r²SCAN", "program": "dft", "known_error": "In our tests on 21 metals, its reflectance near 633 nm missed the measured one by 4 percentage points in the median, but by 19 to 28 in copper, TiN and AuAl₂, and in an earlier test by 38 in VN."}, "notes": ["The spectrum is that of independent particles, without local fields or spin–orbit coupling. The free electrons' damping isn't calculated, but taken as 0.1 eV. The transitions between bands are smeared by 0.1 eV, and their lifetimes, which would smooth peaks and dips, are left out.", "A reflectance is a flat surface's at normal incidence, and the colour is that of its mirror reflection in daylight. They and ε are means over polarisations. The film is free-standing and has that mean ε, and the sunlight is AM1.5G. The sphere is far smaller than the wavelength, and a value for a range is a mean over photon energy.", "r²SCAN puts the filled d bands of Ag too high, so any transitions from them begin too low, in a true metal by some tenths of an eV. r²SCAN misplaces the f levels of La, so the transitions from or to them are unreliable.", "The lowest plasmon is taken as the first energy at which ε₁ rises through zero with an ε₂ under 2, or under 5 if that zero is sharp. The strongest peak of energy loss can lie far higher. Over 8 eV ε₁ often grazes zero, so the plasmon can be many eV wide, and another zero could have counted. Its energy hasn't been tested against measurement."], "values": {"unscreened_plasma_energy_of_free_electrons_eV": 4.71, "least_unscreened_plasma_energy_over_polarisations_eV": 3.73, "polarisation_of_plasmon_and_onset": "across c", "lowest_plasmon_eV": 12.43, "interband_onset_eV": null, "reflectance_percent": {"450 nm": 45, "550 nm": 49, "633 nm": 48, "650 nm": 48}, "permittivity_at_633_nm": {"ε1": 2.2, "ε2": 16}, "interband_ε2": {"0.5 eV": 35, "0.75 eV": 26, "1 eV": 17, "1.25 eV": 14, "1.5 eV": 17, "2 eV": 16, "3 eV": 12, "5 eV": 7.2}, "colour_CIELAB": {"L*": 75, "a*": 0, "b*": 3, "C*": 3}, "sunlight_absorbed_by_an_opaque_piece_percent": 45, "daylight_through_a_10_nm_film_percent": 29, "width_of_hyperbolic_range_eV": 0.0, "absorption_of_a_small_sphere_in_water_um2_per_um3": {"400 to 700 nm": 18, "700 to 1350 nm": 8.0}, "mean_interband_ε2_from_800_to_2500_nm": 20}, "structure": {"origin_choice": 2, "cell": {"a": 4.599, "c": 11.136}, "sites": [["La", "2c", 0.25, 0.25, 0.2546], ["Pt", "2c", 0.25, 0.25, 0.6226], ["Ag", "2a", 0.75, 0.25, 0], ["Sn", "2b", 0.75, 0.25, 0.5], ["Sn", "2c", 0.25, 0.25, 0.858]], "relaxed_in": "r²SCAN", "starting_structure": "a guess, made by putting other elements into another crystal's structure, and relaxing or resizing it with learned potentials"}, "ground_state": {"method": "r²SCAN", "program": "dft", "energy_above_hull_meV_per_atom": 0, "magnetic_order": "none"}, "notes_on_the_results": {"notes": ["The free electrons' plasma energy is 4.71 eV (5.1 across c and 3.7 along c). The plasmon is given for light polarised across c, where the crystal conducts best. That polarisation's ε₁ first rises through zero at 1.29 eV, but with an ε₂ of 13 that is too damped to count as a plasmon. The lowest zero that is sharp, or has little loss, is the plasmon at 12.43 eV.", "For light polarised across c, the ε₂ of the transitions between bands is already over 1 at 0.3 eV, the lowest energy that is looked at, so no onset is given. A clear window, in which it stays under 1 just above the plasmon, is looked for only where the plasmon lies under 5 eV.", "At 633 nm, by axis, ε is 3.5 + 17i across c and −0.47 + 15i along c.", "The absorption of a small sphere of it in water has no strong, clear peak between 0.5 and 5 eV, but rises to 64 μm² per μm³ by 5 eV. The sphere's plasmon needs ε₁ near −3.5 and a small ε₂.", "From 1.30 eV to 2.05 eV, ε₁ is negative for one polarisation and positive for another, and that is the widest of several such stretches. But to count as hyperbolic it has to be larger in size than ε₂ in both, and no such range is 0.05 eV wide. Within that stretch it comes nearest at 1.39 eV, where ε is 2.9 + 16i across c and −3.4 + 17i along c."]}, "run_times": {"this_property": ["r²SCAN single point with independent-particle optics (10 atoms, 256 k-points, 128-point k-mesh for the optics, 178 bands, k·p interpolation between the k-points): 2.3 min on 4 vCPUs (AMD EPYC)."]}}